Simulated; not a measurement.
{"formula": "Sc(SH)S", "space_group": "Cmc2_1", "property": "effective masses", "method": {"name": "r²SCAN+rVV10 without spin–orbit coupling or phonons, as the bare bands' conductivity masses, averaged over each edge's carriers at 300 K", "program": "The DFT code and BoltzTraP2 26.3.1", "known_error": "In our tests against HSE06 with spin–orbit coupling, r²SCAN's mean masses were 8% off for the electrons of 12 semiconductors and 13% off for the holes of nine, which were mostly too light."}, "notes": ["The layers lie in the ac plane.", "A carrier's mass is the harmonic mean over directions.", "The distance to the next band is the least at one k-point, among the states within 0.1 eV of the edge.", "Coordinates of k are in the reciprocal axes of the conventional cell.", "The remaining notes are on the crystal's structure and ground state.", "The gap in r²SCAN+rVV10 is typically 20 to 30% too narrow, by our tests."], "values": {"electron_mass_mₑ": 1.0, "electron_masses_by_direction_mₑ": {"along c": 0.61, "along a": 1.5, "along b": 1.5}, "electron_mass_within_layers_mₑ": 0.87, "electron_density_of_states_mass_mₑ": 1.7, "effective_density_of_conduction_states_at_300_K_per_cm3": 5.5e+19, "conduction_bottom_at": "near k = (0.38, 1, 0)", "distance_to_the_next_conduction_band_eV": 0.16, "hole_mass_mₑ": 0.59, "hole_masses_by_direction_mₑ": {"along a": 0.29, "along c": 0.75, "along b": 4.5}, "hole_mass_within_layers_mₑ": 0.41, "hole_density_of_states_mass_mₑ": 0.9, "effective_density_of_valence_states_at_300_K_per_cm3": 2.1e+19, "valence_top_at": "zone-boundary point k = (0, 1, 0)", "distance_to_the_next_valence_band_eV": 0.16}, "structure": {"cell": {"a": 3.745, "b": 16.595, "c": 5.087}, "sites": [["Sc", "4a", 0, 0.1898, 0], ["H", "4a", 0, 0.4443, 0.2763], ["S", "4a", 0, 0.2002, 0.5011], ["S", "4a", 0, 0.4171, 0.5266]], "relaxed_in": "r²SCAN+rVV10", "starting_structure": "a calculated one, made by putting other elements into a structure from the Materials Project or the Crystallography Open Database and relaxing it with the learned potential PET-OMat"}, "ground_state": {"method": "r²SCAN+rVV10", "program": "dft", "energy_above_hull_meV_per_atom": 29, "magnetic_order": "none"}, "run_times": {"this_property": ["r²SCAN+rVV10 single point with band energies, 3 runs (8 atoms, 60 k-points): from 13 s (bands at 1 k-point) to 20 s (bands at 68 k-points) on 4 vCPUs (Intel Xeon), summing to 50 s.", "r²SCAN+rVV10 single point with band energies, 4 runs (8 atoms, 60 k-points): from 7 s (bands at 320 k-points) to 17 s (bands at 235 k-points) on 16 vCPUs (Intel Xeon), summing to 43 s.", "BoltzTraP2, band interpolation and Boltzmann transport (8 atoms, 4 bands, 548 irreducible k-points): 23 s on 4 vCPUs (Intel Xeon).", "Together these used 16 vCPU-minutes."]}}